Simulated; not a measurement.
{"property": "migration barrier of a dopant or an impurity", "host": "HfZrO4", "host_structure": "ordered ferroelectric", "guest": "Cu", "defect": "interstitial Cu", "charge": 1, "unpaired_electrons": 0, "choice_of_charge": "A rough first look in r²SCAN tried the charges +2, +1 and 0. This one was taken as the lowest of those over part of the gap. It needn't be the stable one at a given Fermi level.", "definition": "The highest point of the lowest path that was found on which the guest can travel without end in at least one direction, counted from the defect's lowest form (a form is a relaxed local minimum), at a fixed charge and spin. As for diffusion in equilibrium, the path needn't pass through that form, though a guest that starts there has to get out of it first. The guest may take a host atom's site while that atom stays beside it (within 3.3 Å for the lowest form, unless the path has a lower one, and about 4.7 Å on the way, or 0.3 Å more in the larger cell). It leaves out the energy to form the defect, and any trapping at others.", "method": "Plane-wave PAW DFT in our DFT code, on the host's r²SCAN lattice, with the supercell fixed and all atoms free. Forms were relaxed from many starts and joined by climbing-image elastic bands, in r²SCAN at 420 eV, in 96 sites with one mean-value k-point. The search then went on from its low forms and hops in 240 sites with the Γ point. In all it took 107 relaxations and 50 bands in r²SCAN. r²SCAN's barrier is from single points on the deciding structures, at 520 eV with one mean-value k-point. HSE06's adds to each of those the change from r²SCAN to HSE06 in the 96-site cell, where both relaxed the forms and the bands. HSE06 had no search of its own. The barrier has no spin polarisation. Single points at 420 eV, with the searches' k-points, then tested the lowest form and the highest saddle against r²SCAN's triplet and, if that lay under 2.5 eV above, against a start with opposite spins. Warnings about magnetism can come from those. A charged cell has a uniform background, and no correction, which would nearly cancel in a barrier. There is no zero-point, thermal, spin–orbit or added dispersion term.", "known_errors": "Against measured barriers of interstitials, r²SCAN missed 13 in covalent semiconductors, mostly silicon, by 0.11 eV on average (at worst 0.75 too low); 5 of H, Li and He in TiO₂, SnO₂ and In₂O₃ by 0.42 eV on average (at worst 1.15 too low); and 10 loosely measured ones, most in nitrides, by 0.43 eV on average (at worst 1.15 too low). HSE06 did about as well. None was of a halogen or in HfO₂, ZrO₂ or Al₂O₃, and a measured barrier can include trapping or be along a harder direction. The search can miss a lower form or path. A second one, with other random starts and twice the effort, moved 3 of 97 barriers by over 0.1 eV. VASP, on the same structures, came within 0.02 eV of 18 r²SCAN barriers of closed-shell defects in hosts with a gap, on average, and 0.11 at worst.", "migration_barrier_eV": {"r2SCAN": 1.08, "HSE06": 1.13}, "r2SCAN_barrier_is_for_travel": "along [1 0 0]", "directions": {"about": "These are r²SCAN's as relaxed, and those by extent count from form A. Directions and planes are in the conventional cell, and stand for their equivalents, which together may span more dimensions than one path does. All but the lowest had a lighter search, and so are upper bounds.", "r2SCAN_barriers_by_extent_of_travel_eV": {"along [1 0 0]": 1.08, "within the (0 1 0) plane": 1.59, "in all three dimensions": 2.6}}, "path": {"about": "Structures and energies here are r²SCAN's as relaxed, before the final single points, and energies count from form A. A letter stands for all of a form's copies by symmetry, and a hop may be taken either way. Up to five of the lowest forms are listed, with those on the path. Other atoms than those named may lie well off their sites.", "forms": {"A": {"r2SCAN_energy_eV": 0.0, "is": "Cu between the sites. Nearest to the guest are 2 O at 1.86 to 1.94 Å and 3 O at 2.14 to 2.18 Å."}, "B": {"r2SCAN_energy_eV": 0.04, "is": "Cu between the sites. Nearest to the guest are 2 O at 1.86 to 1.94 Å and 3 O at 2.15 to 2.16 Å."}}, "hops": [{"hop": 1, "between": ["B", "A"], "largest_moves": "Cu by 3.0 Å", "r2SCAN_energies_along_it_eV": [0.04, 0.34, 0.8, 1.08, 1.03, 0.49, 0.17, 0.0], "is_the_highest": true}, {"hop": 2, "between": ["B", "A"], "largest_moves": "Cu by 3.0 Å", "r2SCAN_energies_along_it_eV": [0.04, 0.24, 0.75, 1.08, 0.89, 0.6, 0.19, 0.0]}], "a_sequence_of_hops_that_repeats": [1, 2], "at_the_highest_saddle": "Nearest to the guest are 2 O at 1.80 to 1.83 Å and 1 O at 2.06 Å."}, "r2SCAN_as_relaxed_by_sites_in_the_supercell_eV": {"96": 1.07, "240": 1.08, "96, for the larger cell's form and saddle": 1.07}, "structures": {"about": "The cells are the host's r²SCAN ones. The atoms are those within 4.5 Å of the guest, in Å from it, as r²SCAN relaxed them. The saddle needn't lie beside the lowest form.", "space_group": "Pc (7)", "conventional_cell_ang": [[5.079, 0.0, 0.0], [0.0, 5.051, 0.0], [-0.016, 0.0, 5.266]], "supercell_ang": [[10.173, -10.103, -5.266], [-10.173, -10.103, 5.266], [-5.046, -10.103, -10.531]], "lowest_form": ["Cu 0.00 0.00 0.00", "O -1.02 0.83 -1.32", "O 1.05 -1.32 0.96", "O -1.50 -1.34 0.75", "O -0.87 1.35 1.42", "O 1.65 1.40 0.16", "Hf -0.22 -0.35 2.51", "Hf -0.21 2.55 -0.34", "Zr 2.46 -0.33 -0.71", "O 1.11 -1.74 -1.72", "Hf -0.19 -2.75 -0.32", "O -1.45 -1.66 -1.90", "Zr -2.82 -0.35 -0.67", "Hf -0.18 -0.34 -2.99", "O 1.63 0.66 -2.46", "O 1.60 0.66 2.86", "O -3.46 1.37 0.21", "Zr 2.32 2.36 1.98", "O 3.63 -1.34 0.72", "O 1.08 3.39 -1.71", "O 1.05 3.76 0.92", "O 1.61 -3.68 0.20", "O -0.92 -3.70 1.42", "Zr 2.35 -2.70 1.99", "O -1.49 -1.73 3.42", "O -1.48 3.77 0.75", "O 1.05 -1.69 3.61", "Zr -2.75 2.35 1.99", "O -1.46 3.41 -1.91", "O -0.90 1.35 -3.87", "O -0.95 0.69 4.10", "O -3.49 0.65 -2.44", "Zr -2.76 -2.70 1.98", "O -4.04 -1.32 0.92", "O 4.21 0.69 -1.24", "O 3.66 -1.69 -1.93"], "highest_saddle": ["Cu 0.00 0.00 0.00", "O 0.77 -1.35 -0.89", "O -0.24 1.79 0.30", "O 0.42 -0.44 1.97", "O -1.94 -1.04 0.57", "Zr 1.47 0.53 -1.81", "Hf -1.56 0.71 1.69", "Zr 1.25 -2.18 1.16", "Hf -1.35 -2.17 -1.23", "O 2.43 1.59 -0.20", "O -2.01 -0.43 -2.06", "O -2.66 1.59 -0.07", "O 0.00 1.95 -2.54", "O 3.05 -1.10 0.55", "O -0.15 1.91 2.81", "Hf -1.33 2.95 -1.16", "Zr 1.22 3.01 1.14", "O 0.52 -0.41 -3.39", "O -0.08 -3.48 0.08", "O 3.23 -0.43 -2.16", "O -2.14 -0.40 3.28", "O 2.44 1.94 2.49", "Zr 1.18 0.58 3.78", "Hf 3.72 0.59 1.44", "O 0.47 3.96 -0.66", "Hf -1.31 0.60 -3.80", "O -0.09 -3.12 -2.61", "O -0.07 -3.11 2.72", "Zr -3.87 0.60 -1.49", "O -2.57 1.96 -2.73", "O -2.72 2.09 2.62", "O -2.60 -3.44 -0.12", "O 2.50 -3.53 -0.10", "O 2.59 1.95 -2.88", "O 3.00 -0.43 3.18", "Hf 3.75 -2.15 -1.16"]}, "warnings_in_any_run_including_those_set_aside": {"cutoff_below_recommended": "The cutoff of 420 eV is below the recommended 500 eV.", "changed_orbitals": "An atom's p, d or f electrons moved to other orbitals or atoms between two SCF runs.", "neb_end_point": "The first end point is at least 0.037 eV higher than another geometry on the same side of the energy maximum, so the barrier from this end point is underestimated."}, "run_times": ["a first look at one charge, with several r²SCAN relaxations side by side, in our DFT code (97 atoms): 377 s on 16 vCPUs (AMD EPYC).", "a stretch of the search, which is many r²SCAN relaxations and elastic bands, in our DFT code, 3 runs (97 to 241 atoms): 2,269 to 6,426 s each on 16 vCPUs (AMD EPYC).", "r²SCAN single point, in our DFT code, 2 runs (97 atoms): 29 to 30 s each on 16 vCPUs (AMD EPYC).", "r²SCAN single point, at the higher cutoff and on the finer mesh, in our DFT code, 4 runs (241 atoms): 103 to 107 s each on 16 vCPUs (AMD EPYC).", "relaxations in r²SCAN and then in HSE06, in our DFT code, 2 runs (97 atoms): 120 to 142 s each on 16 vCPUs (AMD EPYC).", "elastic bands in r²SCAN and then in HSE06, with their ends' relaxations, in our DFT code, 2 runs (97 atoms): 655 to 731 s each on 16 vCPUs (AMD EPYC).", "HSE06 single point, in our DFT code (97 atoms): 80 s on 16 vCPUs (AMD EPYC).", "r²SCAN single points that test a closed shell against spin-polarised states, in our DFT code, 3 runs (97 to 241 atoms): 75 to 243 s each on 16 vCPUs (AMD EPYC)."]}